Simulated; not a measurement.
{"material": "amorphous SiO₂/largely crystalline HfO₂ with an oxide layer of Ho, at 10.9×10¹⁴ cations/cm²", "family": "thinner and thicker dipole layers between amorphous silica and largely crystalline hafnia", "design": {"dopant": "Ho", "codopant": null, "share": 50, "cations": 12}, "added_cations_1e14_per_cm2": {"Ho": 10.88}, "method": "Learned potentials made this structure. NEP89 quenched the two films, and PET-MAD relaxed them, and then, with every mass set to 25 u, melted the middle of the stack at 5000 K, held it at 3200 K for 4.5 ps, cooled it to 1400 K in 9 ps and then to 100 K, and relaxed it. r²SCAN in our DFT code at 500 eV (PAW, Γ point, dipole correction) then relaxed it for up to 12 steps, towards 0.12 eV/Å. Atoms tagged 0 stayed where the potentials put them, and those tagged 2 moved as one body. The undoped stacks' and crystalline oxides' values were calculated beforehand in our DFT code, with the same PAW files. A threshold shift is the vacuum step of a blank, which is the same stack with a layer of HfO₂, less this stack's. The learned potential is poor for open 4f shells, so it melted Y in place of Ho, and only the DFT relaxation tells the two apart. There Ho is trivalent, with its 4f electrons held in the core, so their levels are left out of the gap. The blank's layer has as many cations as this one. What HSE06 adds to the blank is taken from a blank with eight. No cell was tested for whether bonds still join the silica to the hafnia.", "check_against_measurements": "At this dose the method failed its check. With La, Al and Y, mean shifts from the blank were 0.37 V off, where predicting no shift gives 0.29, though the three came out in the measured order. From the stack with no layer, which wasn't the check's zero, they were 0.20 V off. The measured values were interpolated or scaled from other doses, and the other elements and quantities are unchecked at this one. No measured shift was compared for Ho.", "limits": "There is no silicon channel, gate metal or fixed charge, and the layer was put at the interface by hand. The potentials have no explicit long-range electrostatics. PET-MAD's energies favour large dipoles more than r²SCAN's do, so it probably exaggerates differences between layers. The slab's free faces can set its gap. The melt's height is fixed by an assumed volume for each oxide, which the added thickness mostly repeats.", "note": "This is one small glass. Its step scatters from glass to glass by 0.6 to 1.2 V, depending on the layer, so only the mean of many is a prediction. A state's shares are as our DFT code divides it among the atoms, and another division would give other shares.", "caution": "Some of these results are doubtful; see the notes after them.", "zero_of_the_shifts": "The blank only adds HfO₂ to HfO₂, which should shift nothing, yet its vacuum step lies 0.41 ± 0.05 V from that of the stack with no layer, for an unknown cause. So the zero of these shifts is unsure by about that much, and those from the blank were mostly more negative than the measured ones.", "threshold_shift_of_all_cells_V": {"mean": -0.715, "standard_error": 0.075, "cells": 128, "mean_from_the_stack_with_no_layer": -0.305}, "r2SCAN": {"vacuum_step_hafnia_less_silica_eV": -1.905, "slab_gap_eV": 3.688, "highest_filled_state_shares": {"Si": 0.03, "O": 0.95, "Hf": 0.0, "Ho": 0.02}, "lowest_empty_state_shares": {"Si": 0.0, "O": 0.45, "Hf": 0.49, "Ho": 0.06}, "threshold_shift_V": 0.143, "largest_force_left_eV_per_angstrom": 0.107, "dopants": {"Ho": {"effective_coordination_number": 5.04, "oxygen_bond_angstrom": 2.237, "share_of_its_oxygens_on_Si": 0.35, "share_of_its_oxygens_on_Hf": 0.55}}, "Si_O_Si_bridges": 42, "oxygens_on_one_Si": 12, "O_O_bonds": 0}, "structure_from_the_learned_potentials": {"cell_angstrom": [10.5, 10.5, 30.0], "elements": "Si O O Si O O O O O O O O O O Si O O O O Si O Si O Si O O O Si O O Si O Si Si O O O O O Si O O Si Si Si Si Si O O O O O O Si Si O O O Si Si Si Si O O O O O O Si Si O O O O Hf O O Hf Hf O O Hf O O O O O Hf Hf O O Hf Hf O O Hf O O O O O Hf O O O Hf Hf Hf O O Hf O O O Hf O O O O O O O O Hf O Hf Hf Hf Hf O O O O O O O O Hf Hf Hf Hf O O O Ho O O O O O O Ho O O O O Ho Ho O Ho Ho Ho O Ho Ho O Ho Ho O Ho O O O O", "tags": "100111110011010010000000101011011001100100010100000110010011110011111001221221222221111112221121211121212221121212221122112211212111221212221111111111111111111111111111111111", "positions_angstrom": [[5.667, 5.631, 9.668], [6.033, 1.217, 6.05], [3.886, 8.082, 8.366], [2.935, 1.874, 11.364], [9.061, 8.344, 14.484], [0.478, 6.819, 11.659], [9.567, 0.696, 9.611], [6.697, 4.644, 10.36], [4.447, 2.524, 7.776], [1.002, 2.716, 5.013], [3.776, 0.539, 11.894], [7.824, 9.107, 9.778], [8.086, 0.843, 7.736], [1.69, 7.638, 9.554], [3.244, 1.565, 8.306], [6.092, 9.52, 7.582], [1.856, 4.641, 11.172], [9.304, 9.105, 7.784], [6.905, 5.936, 5.778], [1.547, 9.244, 5.617], [5.449, 5.414, 8.029], [9.769, 4.477, 8.246], [0.288, 3.91, 7.145], [2.596, 6.413, 5.74], [6.691, 9.139, 12.082], [10.462, 9.365, 5.338], [9.093, 3.722, 17.534], [6.982, 0.121, 6.752], [3.531, 5.379, 13.141], [4.212, 5.442, 10.434], [2.14, 1.703, 5.628], [9.852, 4.657, 12.134], [3.396, 4.771, 11.642], [4.805, 9.402, 8.553], [7.857, 9.764, 5.684], [8.932, 3.178, 8.825], [7.631, 6.227, 13.312], [8.753, 5.523, 7.555], [1.642, 5.239, 5.142], [3.066, 9.794, 12.768], [5.622, 3.816, 5.877], [9.032, 7.354, 5.721], [8.516, 5.862, 5.991], [8.554, 4.689, 16.262], [4.952, 2.414, 6.226], [1.163, 1.415, 13.573], [9.152, 8.893, 6.149], [4.192, 6.049, 5.72], [2.104, 0.169, 5.076], [2.278, 7.878, 5.035], [9.487, 4.816, 5.13], [2.782, 1.904, 9.785], [10.227, 0.762, 13.817], [5.515, 5.344, 6.393], [2.284, 7.912, 8.117], [5.267, 9.574, 10.081], [2.138, 6.531, 7.295], [2.01, 1.713, 7.264], [9.263, 9.629, 9.324], [1.004, 8.156, 10.897], [0.383, 5.269, 11.075], [8.333, 1.69, 9.164], [3.814, 0.082, 8.144], [1.738, 9.137, 7.22], [10.429, 5.206, 9.529], [1.473, 1.762, 12.01], [6.149, 7.15, 10.09], [4.796, 1.938, 14.118], [6.53, 8.64, 10.559], [0.465, 4.179, 5.555], [3.65, 2.209, 5.278], [3.817, 3.158, 11.847], [7.31, 10.054, 24.921], [2.062, 3.043, 24.938], [7.307, 8.323, 20.806], [2.062, 10.048, 24.926], [4.506, 6.54, 24.987], [1.782, 1.308, 20.732], [5.935, 3.043, 23.447], [9.75, 3.047, 24.984], [7.31, 3.05, 24.914], [0.69, 10.048, 23.454], [9.751, 6.55, 24.978], [4.093, 8.835, 13.509], [3.69, 5.556, 20.377], [5.766, 1.697, 19.12], [0.631, 2.987, 21.206], [5.466, 1.133, 15.757], [3.76, 2.49, 18.685], [2.062, 6.55, 24.937], [4.506, 3.038, 24.982], [0.692, 3.049, 23.463], [1.89, 4.644, 20.684], [5.101, 4.145, 18.723], [10.075, 4.798, 23.169], [3.043, 9.334, 18.02], [2.098, 8.296, 22.974], [0.9, 10.166, 21.43], [7.046, 7.68, 18.868], [6.782, 0.071, 14.61], [7.346, 8.297, 22.969], [5.674, 4.807, 20.646], [10.073, 8.299, 23.163], [2.259, 8.516, 19.664], [2.101, 4.8, 22.981], [8.604, 8.298, 24.551], [3.354, 1.29, 24.56], [6.997, 3.179, 18.24], [1.104, 7.367, 14.344], [7.348, 4.806, 22.965], [6.957, 1.156, 20.72], [4.505, 10.04, 24.985], [8.892, 7.204, 20.769], [9.751, 10.048, 24.977], [8.601, 1.298, 24.548], [7.345, 1.299, 22.963], [0.288, 1.133, 19.259], [5.836, 6.767, 21.321], [10.074, 1.301, 23.164], [4.818, 1.291, 23.163], [2.118, 0.051, 13.895], [7.345, 4.864, 19.542], [4.824, 4.794, 23.172], [3.354, 8.29, 24.56], [6.139, 3.001, 21.369], [6.145, 8.86, 17.476], [8.602, 4.798, 24.552], [9.308, 10.402, 18.357], [5.936, 10.044, 23.452], [0.084, 5.049, 19.592], [3.248, 2.868, 20.737], [9.856, 0.38, 16.524], [2.098, 1.303, 22.975], [4.822, 8.292, 23.169], [8.347, 2.159, 19.461], [7.312, 6.549, 24.93], [2.976, 0.653, 19.134], [0.692, 6.549, 23.46], [5.941, 6.544, 23.457], [3.357, 4.791, 24.565], [10.284, 3.123, 19.096], [7.444, 10.273, 17.695], [4.481, 7.934, 18.372], [5.932, 9.963, 21.286], [9.75, 6.292, 14.02], [2.156, 8.765, 16.422], [5.98, 7.601, 15.974], [7.504, 2.364, 13.094], [8.352, 10.066, 20.385], [8.892, 4.01, 14.864], [10.251, 8.978, 10.419], [3.112, 7.184, 14.666], [6.978, 2.232, 16.446], [7.002, 4.855, 16.802], [2.051, 8.999, 11.78], [1.82, 3.356, 18.746], [8.563, 1.683, 14.883], [5.125, 5.936, 17.311], [4.064, 2.48, 16.692], [7.704, 4.329, 12.203], [6.225, 0.938, 12.248], [7.006, 8.222, 14.032], [9.949, 8.543, 18.52], [3.477, 3.565, 14.731], [8.912, 6.347, 18.713], [9.29, 6.109, 16.411], [3.492, 7.59, 21.098], [0.254, 8.322, 20.579], [1.574, 2.659, 14.478], [0.325, 9.357, 15.162], [7.181, 1.629, 10.289], [4.664, 10.182, 16.981], [1.36, 6.546, 21.367], [3.66, 5.468, 15.939]]}, "structure_after_r2SCAN": {"cell_angstrom": [10.5, 10.5, 30.0], "elements": "Si O O Si O O O O O O O O O O Si O O O O Si O Si O Si O O O Si O O Si O Si Si O O O O O Si O O Si Si Si Si Si O O O O O O Si Si O O O Si Si Si Si O O O O O O Si Si O O O O Hf O O Hf Hf O O Hf O O O O O Hf Hf O O Hf Hf O O Hf O O O O O Hf O O O Hf Hf Hf O O Hf O O O Hf O O O O O O O O Hf O Hf Hf Hf Hf O O O O O O O O Hf Hf Hf Hf O O O Ho O O O O O O Ho O O O O Ho Ho O Ho Ho Ho O Ho Ho O Ho Ho O Ho O O O O", "tags": "100111110011010010000000101011011001100100010100000110010011110011111001221221222221111112221121211121212221121212221122112211212111221212221111111111111111111111111111111111", "positions_angstrom": [[5.722, 5.566, 9.654], [6.033, 1.217, 6.05], [3.886, 8.082, 8.366], [2.965, 1.797, 11.356], [9.164, 8.164, 14.352], [0.427, 6.799, 11.621], [9.557, 0.711, 9.615], [6.755, 4.582, 10.346], [4.447, 2.524, 7.776], [1.002, 2.716, 5.013], [3.806, 0.444, 11.837], [7.842, 9.105, 9.764], [8.086, 0.843, 7.736], [1.694, 7.635, 9.556], [3.244, 1.565, 8.306], [6.092, 9.52, 7.582], [1.896, 4.662, 11.154], [9.304, 9.105, 7.784], [6.905, 5.936, 5.778], [1.547, 9.244, 5.617], [5.449, 5.414, 8.029], [9.769, 4.477, 8.246], [0.288, 3.91, 7.145], [2.596, 6.413, 5.74], [6.73, 9.013, 12.049], [10.462, 9.365, 5.338], [9.195, 3.436, 17.336], [6.982, 0.121, 6.752], [3.617, 5.305, 13.111], [4.273, 5.373, 10.42], [2.14, 1.703, 5.628], [9.897, 4.576, 12.062], [3.437, 4.72, 11.614], [4.805, 9.402, 8.553], [7.857, 9.764, 5.684], [8.934, 3.187, 8.842], [7.695, 6.027, 13.264], [8.753, 5.523, 7.555], [1.642, 5.239, 5.142], [3.126, 9.7, 12.738], [5.622, 3.816, 5.877], [9.032, 7.354, 5.721], [8.516, 5.862, 5.991], [8.661, 4.432, 16.086], [4.952, 2.414, 6.226], [1.258, 1.31, 13.583], [9.152, 8.893, 6.149], [4.192, 6.049, 5.72], [2.104, 0.169, 5.076], [2.278, 7.878, 5.035], [9.487, 4.816, 5.13], [2.785, 1.896, 9.786], [10.343, 0.599, 13.768], [5.515, 5.344, 6.393], [2.284, 7.912, 8.117], [5.295, 9.523, 10.081], [2.138, 6.531, 7.295], [2.01, 1.713, 7.264], [9.274, 9.642, 9.316], [0.989, 8.138, 10.888], [0.414, 5.252, 11.032], [8.326, 1.696, 9.148], [3.814, 0.082, 8.144], [1.738, 9.137, 7.22], [10.474, 5.216, 9.49], [1.516, 1.675, 12.017], [6.201, 7.09, 10.032], [4.91, 1.792, 13.949], [6.561, 8.568, 10.516], [0.465, 4.179, 5.555], [3.65, 2.209, 5.278], [3.809, 3.1, 11.859], [7.454, 9.758, 24.694], [2.206, 2.747, 24.711], [7.432, 8.027, 20.585], [2.206, 9.752, 24.699], [4.65, 6.244, 24.76], [1.894, 1.027, 20.524], [6.078, 2.747, 23.22], [9.894, 2.751, 24.757], [7.454, 2.755, 24.687], [0.833, 9.753, 23.227], [9.895, 6.254, 24.751], [4.135, 8.701, 13.448], [3.812, 5.292, 20.149], [5.871, 1.425, 18.926], [0.754, 2.715, 21.001], [5.515, 0.93, 15.581], [3.877, 2.247, 18.497], [2.206, 6.254, 24.71], [4.65, 2.742, 24.755], [0.836, 2.754, 23.236], [2.014, 4.37, 20.451], [5.235, 3.879, 18.534], [10.219, 4.502, 22.942], [3.157, 9.1, 17.862], [2.242, 8.0, 22.748], [1.014, 9.878, 21.207], [7.16, 7.388, 18.653], [6.874, -0.12, 14.499], [7.49, 8.002, 22.742], [5.801, 4.52, 20.456], [10.217, 8.003, 22.936], [2.376, 8.258, 19.492], [2.245, 4.505, 22.754], [8.748, 8.002, 24.324], [3.498, 0.995, 24.333], [7.118, 2.907, 18.064], [1.197, 7.157, 14.264], [7.492, 4.51, 22.738], [7.079, 0.861, 20.495], [4.649, 9.745, 24.758], [9.014, 6.91, 20.566], [9.895, 9.752, 24.75], [8.745, 1.002, 24.322], [7.489, 1.003, 22.736], [0.42, 0.876, 19.051], [5.957, 6.482, 21.105], [10.218, 1.006, 22.938], [4.962, 0.996, 22.936], [2.243, -0.029, 13.902], [7.472, 4.596, 19.366], [4.968, 4.498, 22.945], [3.498, 7.994, 24.333], [6.272, 2.706, 21.15], [6.249, 8.656, 17.318], [8.746, 4.502, 24.325], [9.445, 10.115, 18.208], [6.08, 9.748, 23.225], [0.191, 4.783, 19.369], [3.364, 2.614, 20.54], [9.933, 0.094, 16.379], [2.242, 1.007, 22.748], [4.966, 7.996, 22.942], [8.476, 1.882, 19.291], [7.455, 6.254, 24.704], [3.104, 0.406, 18.951], [0.836, 6.253, 23.233], [6.084, 6.248, 23.23], [3.501, 4.496, 24.338], [10.391, 2.859, 18.903], [7.555, 10.043, 17.626], [4.608, 7.719, 18.233], [6.047, 9.664, 21.058], [9.838, 6.122, 13.932], [2.271, 8.552, 16.263], [6.094, 7.399, 15.827], [7.6, 2.155, 12.978], [8.496, 9.769, 20.23], [8.959, 3.752, 14.686], [10.27, 9.011, 10.416], [3.203, 7.024, 14.61], [7.035, 1.999, 16.279], [7.125, 4.622, 16.651], [2.031, 8.943, 11.81], [1.94, 3.098, 18.564], [8.601, 1.443, 14.735], [5.294, 5.73, 17.195], [4.142, 2.28, 16.512], [7.784, 4.15, 12.147], [6.275, 0.783, 12.148], [7.119, 8.016, 13.918], [10.065, 8.243, 18.352], [3.602, 3.436, 14.604], [9.024, 6.075, 18.518], [9.416, 5.842, 16.24], [3.616, 7.302, 20.881], [0.381, 8.021, 20.382], [1.685, 2.548, 14.486], [0.437, 9.166, 15.01], [7.149, 1.615, 10.244], [4.758, 9.955, 16.812], [1.499, 6.266, 21.141], [3.82, 5.293, 15.842]]}, "notes_on_the_results": {"known_limit": "Where our DFT code holds a lanthanide's 4f shell in the core, it uses pslibrary's PAW files with an added f projector. That projector was set by agreement with VASP, so a repeat in VASP isn't wholly independent. "}, "run_times": ["melt and quench of 2 cells with the learned potential PET-MAD, 64 runs (174 atoms): 2,765 to 5,926 s each on 4 vCPUs (AMD EPYC, Intel Xeon).", "r²SCAN relaxation in our DFT code, 128 runs (174 atoms): 174 to 1,104 s each on 16 vCPUs (AMD EPYC, Intel Xeon).", "HSE06 single point in our DFT code, 4 runs (174 atoms): 585 to 1,023 s each on 16 vCPUs (AMD EPYC, Intel Xeon)."]}